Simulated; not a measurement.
{"formula": "La4Pd3Ga", "space_group": "Pmm2", "property": "surface energy and work function", "of": {"face": "(0 1 0)", "terminations": ["La2Pd2, with La2PdGa at 2.31 Å beneath it as cut", "La2PdGa, with La2Pd2 at 2.31 Å beneath it as cut"]}, "method": {"name": "r²SCAN on a slab", "program": "dft", "known_error": "In our r²SCAN tests, work functions were 0.2 eV too low on average and up to 0.7 (37 faces of 16 crystals), and five elements' mean surface energies within 21% of measurement; compounds' are untested."}, "notes": ["The surface stress is rough: in our test on one face of a metal, it went from 0.8 to 1.9 N/m with the mesh and the thickness.", "The cut breaks 13.2 La–La (3.76 to 4.03 Å), 13.2 La–Pd (3.10 to 3.15 Å), 4.4 La–Ga (3.15 Å), 2.2 Pd–Ga (2.88 Å) and 2.2 Pd–Pd (3.00 Å) bonds per nm², for the two new faces together.", "The slab's two sides differ, so its energy and stress are their means, and any pair of numbers is in the order of the terminations.", "The slab is bare and stoichiometric. A learned potential (PET-OMat) chose its cut and starting positions, from which r²SCAN relaxed it, with its middle held. A reconstruction may have been missed, and no other thickness was tried."], "structure": {"cell": {"a": 4.011, "b": 4.617, "c": 11.354}, "sites": [["La", "1a", 0, 0, 0], ["La", "1b", 0, 0.5, 0.2822], ["La", "1c", 0.5, 0, 0.5081], ["La", "1d", 0.5, 0.5, 0.7692], ["Pd", "1a", 0, 0, 0.7223], ["Pd", "1b", 0, 0.5, 0.553], ["Pd", "1c", 0.5, 0, 0.2163], ["Ga", "1d", 0.5, 0.5, 0.0647]], "relaxed_in": "r²SCAN", "starting_structure": "a calculated one from the Alexandria database", "slab": {"atoms": 24, "thickness_A": 13.9, "surface_cell": {"a": 4.01, "b": 11.35, "gamma": 90.0}}}, "values": {"mean_surface_energy_J_per_m2": 0.97, "work_function_eV": [2.93, 3.11], "mean_tensile_surface_stress_averaged_over_directions_N_per_m": 1.0, "outer_atoms_move_out_from_slab_middle_A": [{"La": {"least": -0.13, "greatest": 0.03}, "Pd": {"least": -0.34, "greatest": -0.23}}, {"La": -0.11, "Pd": -0.25, "Ga": 0.05}]}, "ground_state": {"method": "r²SCAN", "program": "dft", "energy_above_hull_meV_per_atom": 26, "magnetic_order": "none"}, "run_times": {"this_property": ["The learned potential PET-OMat, first guess at the structure, which DFT may not use (8 atoms): 7 s on 4 vCPUs (Intel Xeon).", "The learned potential PET-OMat, screening and relaxations of candidate slabs, 3 runs (at most 112 atoms): from 26 s (1 face) to 2.8 min (13 faces) on 16 vCPUs, summing to 4.2 min.", "r²SCAN relaxation in a fixed cell, 5 runs (cell with vacuum): from 17 s (8 atoms, 72 k-points, 4 steps) to 2.6 min (24 atoms, 36 k-points, 5 steps) on 16 vCPUs, summing to 5.6 min.", "r²SCAN single point, 2 runs (8 atoms, 168 k-points, cell with vacuum): 65 to 95 s each on 4 vCPUs (Intel Xeon).", "r²SCAN single point, 6 runs: from 20 s (8 atoms, 1,008 k-points) to 2.1 min (24 atoms, 70 k-points, cell with vacuum) on 16 vCPUs, summing to 6.9 min.", "Together these used 4.7 vCPU-hours.", "These runs were for 5 cuts of its faces together."]}}